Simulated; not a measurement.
{"series": "Core levels of the products of the adsorption of SiMe3Cl on hydroxylated crystalline oxides", "what_changes": "the oxide", "about": "These values are gathered from the members' own records, and the series may have further members that aren't given here. A pair of members is compared in the methods that have both. The methods disagree on it if two put it in opposite orders, each by more than any stated margin, and it's otherwise too close to tell if one is within that margin. Signs are counted likewise. A percentage is null where the mean size is within the margin. Agreement between methods doesn't show that they're right.", "quantities": [{"quantity": "Si 2p3/2 binding energy from the clean face's vacuum level, in eV", "methods_and_checks": ["Plane-wave PAW DFT in VASP 6.6.1, as the difference of total energies with and without a core hole, corrected on a surface for the hole's periodic images. Each functional takes the same structure, which r²SCAN+rVV10 in our DFT code relaxed, mostly from a learned potential's proposal. Each element's binding energies are tied to one measured line, so the functionals' agreement on their size shows little, and it's their changes between members that test them. The runs have a frozen core, and on our test molecules r²SCAN's 2p shifts of Al, Si, P and S were on average 6 to 7% larger than all-electron PySCF's, by up to 0.6 eV, and some metals' were off by as large a share or more. A small shift whose initial- and final-state parts nearly cancel can be off by a larger one. A member with unlike atoms of an element gives the sort that its note names. Unless the quantity names an element, that atom can be of another element from one member to the next, as the one that binds comes first. Outside metals each face has its own zero, its vacuum level, so a change of binding energy between faces includes that of their potentials, and spectra wouldn't show it as it stands. Members can differ in their site and coverage, and their own records have the known errors."], "members": [{"member": "hydroxylated wurtzite ZnO(0001), with 5.6 bridging OH per nm²", "note": "2p3/2 of Si in C3H9Si, bonded to 3 C, and to O of the surface; its own record has a doubt; its sort is unchecked against measurements", "r²SCAN": 103.54, "HSE06": 103.53, "PBEsol": 103.52}, {"member": "hydroxylated β-Ga₂O₃(010), with 5.8 terminal OH and 5.8 bridging OH per nm²", "note": "2p3/2 of Si in C3H9Si, bonded to 3 C, and to O of the surface; its sort is unchecked against measurements", "r²SCAN": 106.37, "HSE06": 106.43, "PBEsol": 106.26}, {"member": "hydroxylated bixbyite Y₂O₃(111), with 3.1 bridging OH per nm²", "note": "2p3/2 of Si in C3H9Si, bonded to 3 C, and to O of the surface; its sort is unchecked against measurements", "r²SCAN": 104.64, "HSE06": 104.66, "PBEsol": 104.61}, {"member": "hydroxylated monoclinic ZrO₂(-111), with 4.5 bridging OH per nm²", "note": "2p3/2 of Si in C3H9Si, bonded to 3 C, and to O of the surface; its sort is unchecked against measurements", "r²SCAN": 106.0, "HSE06": 106.05, "PBEsol": 105.93}, {"member": "hydroxylated bixbyite In₂O₃(111), with 3.4 bridging OH per nm²", "note": "2p3/2 of Si in C3H9Si, bonded to 3 C, and to O of the surface; its sort is unchecked against measurements", "r²SCAN": 104.26, "HSE06": 104.26, "PBEsol": 104.27}, {"member": "hydroxylated hexagonal La₂O₃(0001), with 10.0 OH per nm²", "note": "2p3/2 of Si in C3H9Si, bonded to 3 C, and to O of the surface; its own record has a doubt; its sort is unchecked against measurements. Its energy was slow to settle, as La₂O₃'s is without a hole too.", "r²SCAN": 104.28, "HSE06": 104.3, "PBEsol": 104.22}, {"member": "hydroxylated monoclinic HfO₂(-111), with 2.3 terminal OH and 2.3 bridging OH per nm²", "note": "2p3/2 of Si in C3H9Si, bonded to 3 C, and to O of the surface; its sort is unchecked against measurements", "r²SCAN": 106.27, "HSE06": 106.3, "PBEsol": 106.2}], "agreement": {"margin": 0.1, "all methods": {"on_each_member's_sign": {"agree": 7, "disagree": 0}, "on_each_pair's_order": {"agree": 19, "disagree": 0, "too_close_to_tell": 2}}, "HSE06 against r²SCAN": {"on_each_member's_sign": {"agree": 7, "disagree": 0}, "on_each_pair's_order": {"agree": 19, "disagree": 0, "too_close_to_tell": 2}, "mean_difference": 0.0243, "mean_absolute_difference_as_percent_of_the_mean_size": 0.0, "mean_absolute_difference_in_changes_between_members_as_percent_of_their_mean_size": 2.2}, "PBEsol against r²SCAN": {"on_each_member's_sign": {"agree": 7, "disagree": 0}, "on_each_pair's_order": {"agree": 19, "disagree": 0, "too_close_to_tell": 2}, "mean_difference": -0.05, "mean_absolute_difference_as_percent_of_the_mean_size": 0.1, "mean_absolute_difference_in_changes_between_members_as_percent_of_their_mean_size": 3.5}}}, {"quantity": "shift from free SiMe3Cl's Si bonded to 3 C and Cl, in eV", "methods_and_checks": ["Plane-wave PAW DFT in VASP 6.6.1, as the difference of total energies with and without a core hole, corrected on a surface for the hole's periodic images. Each functional takes the same structure, which r²SCAN+rVV10 in our DFT code relaxed, mostly from a learned potential's proposal. Each element's binding energies are tied to one measured line, so the functionals' agreement on their size shows little, and it's their changes between members that test them. The runs have a frozen core, and on our test molecules r²SCAN's 2p shifts of Al, Si, P and S were on average 6 to 7% larger than all-electron PySCF's, by up to 0.6 eV, and some metals' were off by as large a share or more. A small shift whose initial- and final-state parts nearly cancel can be off by a larger one. A member with unlike atoms of an element gives the sort that its note names. Unless the quantity names an element, that atom can be of another element from one member to the next, as the one that binds comes first. Outside metals each face has its own zero, its vacuum level, so a change of binding energy between faces includes that of their potentials, and spectra wouldn't show it as it stands. Members can differ in their site and coverage, and their own records have the known errors."], "members": [{"member": "hydroxylated wurtzite ZnO(0001), with 5.6 bridging OH per nm²", "note": "2p3/2 of Si in C3H9Si, bonded to 3 C, and to O of the surface; counted from free SiMe3Cl's Si bonded to 3 C and Cl; its own record has a doubt; its sort is unchecked against measurements", "r²SCAN": -3.38, "HSE06": -3.42, "PBEsol": -3.38}, {"member": "hydroxylated β-Ga₂O₃(010), with 5.8 terminal OH and 5.8 bridging OH per nm²", "note": "2p3/2 of Si in C3H9Si, bonded to 3 C, and to O of the surface; counted from free SiMe3Cl's Si bonded to 3 C and Cl; its sort is unchecked against measurements", "r²SCAN": -0.54, "HSE06": -0.52, "PBEsol": -0.63}, {"member": "hydroxylated bixbyite Y₂O₃(111), with 3.1 bridging OH per nm²", "note": "2p3/2 of Si in C3H9Si, bonded to 3 C, and to O of the surface; counted from free SiMe3Cl's Si bonded to 3 C and Cl; its sort is unchecked against measurements", "r²SCAN": -2.27, "HSE06": -2.29, "PBEsol": -2.29}, {"member": "hydroxylated monoclinic ZrO₂(-111), with 4.5 bridging OH per nm²", "note": "2p3/2 of Si in C3H9Si, bonded to 3 C, and to O of the surface; counted from free SiMe3Cl's Si bonded to 3 C and Cl; its sort is unchecked against measurements", "r²SCAN": -0.91, "HSE06": -0.9, "PBEsol": -0.97}, {"member": "hydroxylated bixbyite In₂O₃(111), with 3.4 bridging OH per nm²", "note": "2p3/2 of Si in C3H9Si, bonded to 3 C, and to O of the surface; counted from free SiMe3Cl's Si bonded to 3 C and Cl; its sort is unchecked against measurements", "r²SCAN": -2.65, "HSE06": -2.69, "PBEsol": -2.63}, {"member": "hydroxylated hexagonal La₂O₃(0001), with 10.0 OH per nm²", "note": "2p3/2 of Si in C3H9Si, bonded to 3 C, and to O of the surface; counted from free SiMe3Cl's Si bonded to 3 C and Cl; its own record has a doubt; its sort is unchecked against measurements. Its energy was slow to settle, as La₂O₃'s is without a hole too.", "r²SCAN": -2.64, "HSE06": -2.65, "PBEsol": -2.68}, {"member": "hydroxylated monoclinic HfO₂(-111), with 2.3 terminal OH and 2.3 bridging OH per nm²", "note": "2p3/2 of Si in C3H9Si, bonded to 3 C, and to O of the surface; counted from free SiMe3Cl's Si bonded to 3 C and Cl; its sort is unchecked against measurements", "r²SCAN": -0.65, "HSE06": -0.64, "PBEsol": -0.69}], "agreement": {"margin": 0.1, "all methods": {"on_each_member's_sign": {"agree": 7, "disagree": 0}, "on_each_pair's_order": {"agree": 19, "disagree": 0, "too_close_to_tell": 2}}, "HSE06 against r²SCAN": {"on_each_member's_sign": {"agree": 7, "disagree": 0}, "on_each_pair's_order": {"agree": 20, "disagree": 0, "too_close_to_tell": 1}, "mean_difference": -0.01, "mean_absolute_difference_as_percent_of_the_mean_size": 1.2, "mean_absolute_difference_in_changes_between_members_as_percent_of_their_mean_size": 2.2}, "PBEsol against r²SCAN": {"on_each_member's_sign": {"agree": 7, "disagree": 0}, "on_each_pair's_order": {"agree": 19, "disagree": 0, "too_close_to_tell": 2}, "mean_difference": -0.0329, "mean_absolute_difference_as_percent_of_the_mean_size": 2.1, "mean_absolute_difference_in_changes_between_members_as_percent_of_their_mean_size": 3.3}}}, {"quantity": "Cl 2p3/2 binding energy from the clean face's vacuum level, in eV", "methods_and_checks": ["Plane-wave PAW DFT in VASP 6.6.1, as the difference of total energies with and without a core hole, corrected on a surface for the hole's periodic images. Each functional takes the same structure, which r²SCAN+rVV10 in our DFT code relaxed, mostly from a learned potential's proposal. Each element's binding energies are tied to one measured line, so the functionals' agreement on their size shows little, and it's their changes between members that test them. The runs have a frozen core, and on our test molecules r²SCAN's 2p shifts of Al, Si, P and S were on average 6 to 7% larger than all-electron PySCF's, by up to 0.6 eV, and some metals' were off by as large a share or more. A small shift whose initial- and final-state parts nearly cancel can be off by a larger one. A member with unlike atoms of an element gives the sort that its note names. Unless the quantity names an element, that atom can be of another element from one member to the next, as the one that binds comes first. Outside metals each face has its own zero, its vacuum level, so a change of binding energy between faces includes that of their potentials, and spectra wouldn't show it as it stands. Members can differ in their site and coverage, and their own records have the known errors."], "members": [{"member": "hydroxylated wurtzite ZnO(0001), with 5.6 bridging OH per nm²", "note": "2p3/2 of Cl, bonded to Zn of the surface; its own record has a doubt; its sort is unchecked against measurements", "r²SCAN": 201.57, "HSE06": 201.52, "PBEsol": 201.63}, {"member": "hydroxylated β-Ga₂O₃(010), with 5.8 terminal OH and 5.8 bridging OH per nm²", "note": "2p3/2 of Cl, bonded to Ga of the surface; its sort is unchecked against measurements", "r²SCAN": 203.41, "HSE06": 203.4, "PBEsol": 203.43}, {"member": "hydroxylated bixbyite Y₂O₃(111), with 3.1 bridging OH per nm²", "note": "2p3/2 of Cl, bonded to 3 Y of the surface; its sort is unchecked against measurements", "r²SCAN": 202.28, "HSE06": 202.23, "PBEsol": 202.33}, {"member": "hydroxylated monoclinic ZrO₂(-111), with 4.5 bridging OH per nm²", "note": "2p3/2 of Cl, bonded to Zr of the surface; its sort is unchecked against measurements", "r²SCAN": 202.64, "HSE06": 202.61, "PBEsol": 202.71}, {"member": "hydroxylated bixbyite In₂O₃(111), with 3.4 bridging OH per nm²", "note": "2p3/2 of Cl, bonded to 2 In of the surface; its sort is unchecked against measurements", "r²SCAN": 202.36, "HSE06": 202.32, "PBEsol": 202.4}, {"member": "hydroxylated hexagonal La₂O₃(0001), with 10.0 OH per nm²", "note": "2p3/2 of Cl, bonded to 2 La of the surface; its own record has a doubt; its sort is unchecked against measurements. Its energy was slow to settle, as La₂O₃'s is without a hole too.", "r²SCAN": 201.43, "HSE06": 201.39, "PBEsol": 201.51}, {"member": "hydroxylated monoclinic HfO₂(-111), with 2.3 terminal OH and 2.3 bridging OH per nm²", "note": "2p3/2 of Cl, bonded to Hf of the surface; its sort is unchecked against measurements", "r²SCAN": 203.21, "HSE06": 203.2, "PBEsol": 203.25}], "agreement": {"margin": 0.1, "all methods": {"on_each_member's_sign": {"agree": 7, "disagree": 0}, "on_each_pair's_order": {"agree": 20, "disagree": 0, "too_close_to_tell": 1}}, "HSE06 against r²SCAN": {"on_each_member's_sign": {"agree": 7, "disagree": 0}, "on_each_pair's_order": {"agree": 20, "disagree": 0, "too_close_to_tell": 1}, "mean_difference": -0.0329, "mean_absolute_difference_as_percent_of_the_mean_size": 0.0, "mean_absolute_difference_in_changes_between_members_as_percent_of_their_mean_size": 2.2}, "PBEsol against r²SCAN": {"on_each_member's_sign": {"agree": 7, "disagree": 0}, "on_each_pair's_order": {"agree": 20, "disagree": 0, "too_close_to_tell": 1}, "mean_difference": 0.0514, "mean_absolute_difference_as_percent_of_the_mean_size": 0.0, "mean_absolute_difference_in_changes_between_members_as_percent_of_their_mean_size": 2.7}}}, {"quantity": "shift from free SiMe3Cl's Cl bonded to Si, in eV", "methods_and_checks": ["Plane-wave PAW DFT in VASP 6.6.1, as the difference of total energies with and without a core hole, corrected on a surface for the hole's periodic images. Each functional takes the same structure, which r²SCAN+rVV10 in our DFT code relaxed, mostly from a learned potential's proposal. Each element's binding energies are tied to one measured line, so the functionals' agreement on their size shows little, and it's their changes between members that test them. The runs have a frozen core, and on our test molecules r²SCAN's 2p shifts of Al, Si, P and S were on average 6 to 7% larger than all-electron PySCF's, by up to 0.6 eV, and some metals' were off by as large a share or more. A small shift whose initial- and final-state parts nearly cancel can be off by a larger one. A member with unlike atoms of an element gives the sort that its note names. Unless the quantity names an element, that atom can be of another element from one member to the next, as the one that binds comes first. Outside metals each face has its own zero, its vacuum level, so a change of binding energy between faces includes that of their potentials, and spectra wouldn't show it as it stands. Members can differ in their site and coverage, and their own records have the known errors."], "members": [{"member": "hydroxylated wurtzite ZnO(0001), with 5.6 bridging OH per nm²", "note": "2p3/2 of Cl, bonded to Zn of the surface; counted from free SiMe3Cl's Cl bonded to Si; its own record has a doubt; its sort is unchecked against measurements", "r²SCAN": -3.75, "HSE06": -3.78, "PBEsol": -3.69}, {"member": "hydroxylated β-Ga₂O₃(010), with 5.8 terminal OH and 5.8 bridging OH per nm²", "note": "2p3/2 of Cl, bonded to Ga of the surface; counted from free SiMe3Cl's Cl bonded to Si; its sort is unchecked against measurements", "r²SCAN": -1.91, "HSE06": -1.9, "PBEsol": -1.89}, {"member": "hydroxylated bixbyite Y₂O₃(111), with 3.1 bridging OH per nm²", "note": "2p3/2 of Cl, bonded to 3 Y of the surface; counted from free SiMe3Cl's Cl bonded to Si; its sort is unchecked against measurements", "r²SCAN": -3.04, "HSE06": -3.07, "PBEsol": -2.99}, {"member": "hydroxylated monoclinic ZrO₂(-111), with 4.5 bridging OH per nm²", "note": "2p3/2 of Cl, bonded to Zr of the surface; counted from free SiMe3Cl's Cl bonded to Si; its sort is unchecked against measurements", "r²SCAN": -2.68, "HSE06": -2.69, "PBEsol": -2.61}, {"member": "hydroxylated bixbyite In₂O₃(111), with 3.4 bridging OH per nm²", "note": "2p3/2 of Cl, bonded to 2 In of the surface; counted from free SiMe3Cl's Cl bonded to Si; its sort is unchecked against measurements", "r²SCAN": -2.96, "HSE06": -2.98, "PBEsol": -2.92}, {"member": "hydroxylated hexagonal La₂O₃(0001), with 10.0 OH per nm²", "note": "2p3/2 of Cl, bonded to 2 La of the surface; counted from free SiMe3Cl's Cl bonded to Si; its own record has a doubt; its sort is unchecked against measurements. Its energy was slow to settle, as La₂O₃'s is without a hole too.", "r²SCAN": -3.89, "HSE06": -3.91, "PBEsol": -3.81}, {"member": "hydroxylated monoclinic HfO₂(-111), with 2.3 terminal OH and 2.3 bridging OH per nm²", "note": "2p3/2 of Cl, bonded to Hf of the surface; counted from free SiMe3Cl's Cl bonded to Si; its sort is unchecked against measurements", "r²SCAN": -2.11, "HSE06": -2.1, "PBEsol": -2.08}], "agreement": {"margin": 0.1, "all methods": {"on_each_member's_sign": {"agree": 7, "disagree": 0}, "on_each_pair's_order": {"agree": 20, "disagree": 0, "too_close_to_tell": 1}}, "HSE06 against r²SCAN": {"on_each_member's_sign": {"agree": 7, "disagree": 0}, "on_each_pair's_order": {"agree": 20, "disagree": 0, "too_close_to_tell": 1}, "mean_difference": -0.0129, "mean_absolute_difference_as_percent_of_the_mean_size": 0.6, "mean_absolute_difference_in_changes_between_members_as_percent_of_their_mean_size": 2.2}, "PBEsol against r²SCAN": {"on_each_member's_sign": {"agree": 7, "disagree": 0}, "on_each_pair's_order": {"agree": 20, "disagree": 0, "too_close_to_tell": 1}, "mean_difference": 0.05, "mean_absolute_difference_as_percent_of_the_mean_size": 1.7, "mean_absolute_difference_in_changes_between_members_as_percent_of_their_mean_size": 2.9}}}, {"quantity": "C 1s binding energy from the clean face's vacuum level, in eV", "methods_and_checks": ["Plane-wave PAW DFT in VASP 6.6.1, as the difference of total energies with and without a core hole, corrected on a surface for the hole's periodic images. Each functional takes the same structure, which r²SCAN+rVV10 in our DFT code relaxed, mostly from a learned potential's proposal. Each element's binding energies are tied to one measured line, so the functionals' agreement on their size shows little, and it's their changes between members that test them. The runs have a frozen core, and on our test molecules r²SCAN's 2p shifts of Al, Si, P and S were on average 6 to 7% larger than all-electron PySCF's, by up to 0.6 eV, and some metals' were off by as large a share or more. A small shift whose initial- and final-state parts nearly cancel can be off by a larger one. A member with unlike atoms of an element gives the sort that its note names. Unless the quantity names an element, that atom can be of another element from one member to the next, as the one that binds comes first. Outside metals each face has its own zero, its vacuum level, so a change of binding energy between faces includes that of their potentials, and spectra wouldn't show it as it stands. Members can differ in their site and coverage, and their own records have the known errors."], "members": [{"member": "hydroxylated wurtzite ZnO(0001), with 5.6 bridging OH per nm²", "note": "1s of C in C3H9Si, bonded to 3 H and Si; its own record has a doubt; its sort is unchecked against measurements", "r²SCAN": 287.34, "HSE06": 287.36, "PBEsol": 287.36}, {"member": "hydroxylated β-Ga₂O₃(010), with 5.8 terminal OH and 5.8 bridging OH per nm²", "note": "1s of C in C3H9Si, bonded to 3 H and Si; its sort is unchecked against measurements", "r²SCAN": 289.39, "HSE06": 289.44, "PBEsol": 289.38}, {"member": "hydroxylated bixbyite Y₂O₃(111), with 3.1 bridging OH per nm²", "note": "1s of C in C3H9Si, bonded to 3 H and Si; the mean of 2 at 288.21 and 1 at 288.64 in r²SCAN; its sort is unchecked against measurements", "r²SCAN": 288.35, "HSE06": 288.37, "PBEsol": 288.38}, {"member": "hydroxylated monoclinic ZrO₂(-111), with 4.5 bridging OH per nm²", "note": "1s of C in C3H9Si, bonded to 3 H and Si; its sort is unchecked against measurements", "r²SCAN": 289.11, "HSE06": 289.16, "PBEsol": 289.11}, {"member": "hydroxylated bixbyite In₂O₃(111), with 3.4 bridging OH per nm²", "note": "1s of C in C3H9Si, bonded to 3 H and Si; its sort is unchecked against measurements", "r²SCAN": 287.88, "HSE06": 287.89, "PBEsol": 287.94}, {"member": "hydroxylated hexagonal La₂O₃(0001), with 10.0 OH per nm²", "note": "1s of C in C3H9Si, bonded to 3 H and Si; its own record has a doubt; its sort is unchecked against measurements. Its energy was slow to settle, as La₂O₃'s is without a hole too.", "r²SCAN": 287.84, "HSE06": 287.88, "PBEsol": 287.83}, {"member": "hydroxylated monoclinic HfO₂(-111), with 2.3 terminal OH and 2.3 bridging OH per nm²", "note": "1s of C in C3H9Si, bonded to 3 H and Si; its sort is unchecked against measurements", "r²SCAN": 289.29, "HSE06": 289.32, "PBEsol": 289.31}], "agreement": {"margin": 0.1, "all methods": {"on_each_member's_sign": {"agree": 7, "disagree": 0}, "on_each_pair's_order": {"agree": 19, "disagree": 0, "too_close_to_tell": 2}}, "HSE06 against r²SCAN": {"on_each_member's_sign": {"agree": 7, "disagree": 0}, "on_each_pair's_order": {"agree": 19, "disagree": 0, "too_close_to_tell": 2}, "mean_difference": 0.0314, "mean_absolute_difference_as_percent_of_the_mean_size": 0.0, "mean_absolute_difference_in_changes_between_members_as_percent_of_their_mean_size": 1.9}, "PBEsol against r²SCAN": {"on_each_member's_sign": {"agree": 7, "disagree": 0}, "on_each_pair's_order": {"agree": 19, "disagree": 0, "too_close_to_tell": 2}, "mean_difference": 0.0157, "mean_absolute_difference_as_percent_of_the_mean_size": 0.0, "mean_absolute_difference_in_changes_between_members_as_percent_of_their_mean_size": 3.0}}}, {"quantity": "shift from free SiMe3Cl's C bonded to 3 H and Si, in eV", "methods_and_checks": ["Plane-wave PAW DFT in VASP 6.6.1, as the difference of total energies with and without a core hole, corrected on a surface for the hole's periodic images. Each functional takes the same structure, which r²SCAN+rVV10 in our DFT code relaxed, mostly from a learned potential's proposal. Each element's binding energies are tied to one measured line, so the functionals' agreement on their size shows little, and it's their changes between members that test them. The runs have a frozen core, and on our test molecules r²SCAN's 2p shifts of Al, Si, P and S were on average 6 to 7% larger than all-electron PySCF's, by up to 0.6 eV, and some metals' were off by as large a share or more. A small shift whose initial- and final-state parts nearly cancel can be off by a larger one. A member with unlike atoms of an element gives the sort that its note names. Unless the quantity names an element, that atom can be of another element from one member to the next, as the one that binds comes first. Outside metals each face has its own zero, its vacuum level, so a change of binding energy between faces includes that of their potentials, and spectra wouldn't show it as it stands. Members can differ in their site and coverage, and their own records have the known errors."], "members": [{"member": "hydroxylated wurtzite ZnO(0001), with 5.6 bridging OH per nm²", "note": "1s of C in C3H9Si, bonded to 3 H and Si; counted from free SiMe3Cl's C bonded to 3 H and Si; its own record has a doubt; its sort is unchecked against measurements", "r²SCAN": -2.81, "HSE06": -2.81, "PBEsol": -2.83}, {"member": "hydroxylated β-Ga₂O₃(010), with 5.8 terminal OH and 5.8 bridging OH per nm²", "note": "1s of C in C3H9Si, bonded to 3 H and Si; counted from free SiMe3Cl's C bonded to 3 H and Si; its sort is unchecked against measurements", "r²SCAN": -0.76, "HSE06": -0.72, "PBEsol": -0.82}, {"member": "hydroxylated bixbyite Y₂O₃(111), with 3.1 bridging OH per nm²", "note": "1s of C in C3H9Si, bonded to 3 H and Si; the mean of 2 at -1.94 and 1 at -1.51 in r²SCAN; counted from free SiMe3Cl's C bonded to 3 H and Si; its sort is unchecked against measurements", "r²SCAN": -1.79, "HSE06": -1.79, "PBEsol": -1.82}, {"member": "hydroxylated monoclinic ZrO₂(-111), with 4.5 bridging OH per nm²", "note": "1s of C in C3H9Si, bonded to 3 H and Si; counted from free SiMe3Cl's C bonded to 3 H and Si; its sort is unchecked against measurements", "r²SCAN": -1.04, "HSE06": -1.01, "PBEsol": -1.09}, {"member": "hydroxylated bixbyite In₂O₃(111), with 3.4 bridging OH per nm²", "note": "1s of C in C3H9Si, bonded to 3 H and Si; counted from free SiMe3Cl's C bonded to 3 H and Si; its sort is unchecked against measurements", "r²SCAN": -2.27, "HSE06": -2.28, "PBEsol": -2.26}, {"member": "hydroxylated hexagonal La₂O₃(0001), with 10.0 OH per nm²", "note": "1s of C in C3H9Si, bonded to 3 H and Si; counted from free SiMe3Cl's C bonded to 3 H and Si; its own record has a doubt; its sort is unchecked against measurements. Its energy was slow to settle, as La₂O₃'s is without a hole too.", "r²SCAN": -2.3, "HSE06": -2.29, "PBEsol": -2.37}, {"member": "hydroxylated monoclinic HfO₂(-111), with 2.3 terminal OH and 2.3 bridging OH per nm²", "note": "1s of C in C3H9Si, bonded to 3 H and Si; counted from free SiMe3Cl's C bonded to 3 H and Si; its sort is unchecked against measurements", "r²SCAN": -0.86, "HSE06": -0.85, "PBEsol": -0.89}], "agreement": {"margin": 0.1, "all methods": {"on_each_member's_sign": {"agree": 7, "disagree": 0}, "on_each_pair's_order": {"agree": 19, "disagree": 0, "too_close_to_tell": 2}}, "HSE06 against r²SCAN": {"on_each_member's_sign": {"agree": 7, "disagree": 0}, "on_each_pair's_order": {"agree": 19, "disagree": 0, "too_close_to_tell": 2}, "mean_difference": 0.0114, "mean_absolute_difference_as_percent_of_the_mean_size": 0.8, "mean_absolute_difference_in_changes_between_members_as_percent_of_their_mean_size": 2.1}, "PBEsol against r²SCAN": {"on_each_member's_sign": {"agree": 7, "disagree": 0}, "on_each_pair's_order": {"agree": 19, "disagree": 0, "too_close_to_tell": 2}, "mean_difference": -0.0357, "mean_absolute_difference_as_percent_of_the_mean_size": 2.3, "mean_absolute_difference_in_changes_between_members_as_percent_of_their_mean_size": 3.3}}}, {"quantity": "shift from the substrate's own line, of a surface atom that the species has changed, in eV", "methods_and_checks": ["Plane-wave PAW DFT in VASP 6.6.1, as the difference of total energies with and without a core hole, corrected on a surface for the hole's periodic images. Each functional takes the same structure, which r²SCAN+rVV10 in our DFT code relaxed, mostly from a learned potential's proposal. Each element's binding energies are tied to one measured line, so the functionals' agreement on their size shows little, and it's their changes between members that test them. The runs have a frozen core, and on our test molecules r²SCAN's 2p shifts of Al, Si, P and S were on average 6 to 7% larger than all-electron PySCF's, by up to 0.6 eV, and some metals' were off by as large a share or more. A small shift whose initial- and final-state parts nearly cancel can be off by a larger one. A member with unlike atoms of an element gives the sort that its note names. Unless the quantity names an element, that atom can be of another element from one member to the next, as the one that binds comes first. Outside metals each face has its own zero, its vacuum level, so a change of binding energy between faces includes that of their potentials, and spectra wouldn't show it as it stands. Members can differ in their site and coverage, and their own records have the known errors."], "members": [{"member": "hydroxylated wurtzite ZnO(0001), with 5.6 bridging OH per nm²", "note": "2p3/2 of surface Zn bonded to 3 O, and to Cl of the species; its own record has a doubt; its sort is unchecked against measurements. Its polar slab has a field that, by a PBEsol test of one ending, lowers the top's lines against the substrate's own by roughly 0.2 eV, which can be most of a shift.", "r²SCAN": 0.37, "HSE06": 0.41, "PBEsol": 0.32}, {"member": "hydroxylated β-Ga₂O₃(010), with 5.8 terminal OH and 5.8 bridging OH per nm²", "note": "2p3/2 of surface Ga bonded to 5 O, and to Cl of the species; its sort is unchecked against measurements", "r²SCAN": 0.03, "HSE06": 0.02, "PBEsol": 0.04}, {"member": "hydroxylated bixbyite Y₂O₃(111), with 3.1 bridging OH per nm²", "note": "3d5/2 of surface Y bonded to 5 O, and to Cl of the species; its sort is unchecked against measurements", "r²SCAN": 0.49, "HSE06": 0.49, "PBEsol": 0.44}, {"member": "hydroxylated monoclinic ZrO₂(-111), with 4.5 bridging OH per nm²", "note": "3d5/2 of surface Zr bonded to 6 O, and to Cl of the species; its sort is unchecked against measurements", "r²SCAN": -0.27, "HSE06": -0.29, "PBEsol": -0.25}, {"member": "hydroxylated bixbyite In₂O₃(111), with 3.4 bridging OH per nm²", "note": "3d5/2 of surface In bonded to 5 O, and to Cl of the species; its sort is unchecked against measurements", "r²SCAN": 0.42, "HSE06": 0.42, "PBEsol": 0.39}, {"member": "hydroxylated hexagonal La₂O₃(0001), with 10.0 OH per nm²", "note": "1s of surface O bonded to 3 La, and to Si of the species; its own record has a doubt; its sort is unchecked against measurements. Its energy was slow to settle, as La₂O₃'s is without a hole too.", "r²SCAN": 1.69, "HSE06": 1.72, "PBEsol": 1.52}, {"member": "hydroxylated monoclinic HfO₂(-111), with 2.3 terminal OH and 2.3 bridging OH per nm²", "note": "4f7/2 of surface Hf bonded to 6 O, and to Cl of the species; its sort is unchecked against measurements", "r²SCAN": 0.1, "HSE06": 0.1, "PBEsol": 0.08}], "agreement": {"margin": 0.1, "all methods": {"on_each_member's_sign": {"agree": 5, "disagree": 0, "too_close_to_tell": 2}, "on_each_pair's_order": {"agree": 17, "disagree": 0, "too_close_to_tell": 4}}, "HSE06 against r²SCAN": {"on_each_member's_sign": {"agree": 5, "disagree": 0, "too_close_to_tell": 2}, "on_each_pair's_order": {"agree": 17, "disagree": 0, "too_close_to_tell": 4}, "mean_difference": 0.00571, "mean_absolute_difference_as_percent_of_the_mean_size": 3.0, "mean_absolute_difference_in_changes_between_members_as_percent_of_their_mean_size": 3.7}, "PBEsol against r²SCAN": {"on_each_member's_sign": {"agree": 5, "disagree": 0, "too_close_to_tell": 2}, "on_each_pair's_order": {"agree": 18, "disagree": 0, "too_close_to_tell": 3}, "mean_difference": -0.0414, "mean_absolute_difference_as_percent_of_the_mean_size": 10.4, "mean_absolute_difference_in_changes_between_members_as_percent_of_their_mean_size": 10.1}}}]}